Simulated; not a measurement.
{"formula": "Cs2VF6", "space_group": "Cmcm", "property": "dielectric response", "method": {"name": "r²SCAN+U (U = 1 eV on V) finite displacements for the vibrations and the Born charges, by forces and Berry phases, and HSE06 perturbation theory for the electronic permittivity, at 0 K, in its magnetic order", "program": "dft", "known_error": "In our tests of this method on magnetic insulators in which HSE06 gave a value, most of them with a U, the electronic permittivity was typically 5% from the measured one (12 crystals, whose mean errors reached 10%), and the static one typically 7% (15, many measured at room temperature, whose mean errors reached 21%)."}, "notes": ["Perturbation theory here doesn't take r²SCAN with spin, so the electronic permittivity is HSE06's, on the same structure.", "The indices and the reflectance, at normal incidence, hold well below the gap and above the vibrations, and the polarisability is by Clausius and Mossotti's relation. A single permittivity is a mean over directions, and the single index and the reflectance follow from the mean electronic permittivity. The principal indices are listed lowest first, and the birefringence is their spread.", "Tensors have x along a and y in the plane of a and b, and a Born tensor is that of the atom at its site's listed position, with a row for each direction of the field. An element's sites are numbered in the structure's order.", "The listed frequencies are harmonic, at Γ and transverse, with each degenerate set given once. Stability away from Γ wasn't calculated.", "The remaining notes are on the crystal's structure and ground state.", "In our tests on five chlorides and bromides, the gap in r²SCAN with a U was up to 1.5 eV too narrow. We have tested no fluoride, whose gap may be several eV too narrow.", "r²SCAN+U can choose the wrong magnetic order, or give one to a crystal that really has none.", "A U can give moments to a compound with one d electron that really has none, as it does the metal SrVO₃, and VO₂, whose ions really pair."], "caution": "Some of these results are doubtful; see the notes after them.", "values": {"static_permittivity": 6.95, "electronic_permittivity": 2.33, "ionic_permittivity": 4.62, "refractive_index": 1.53, "principal_refractive_indices": [1.514, 1.53, 1.534], "birefringence": 0.019, "reflectance_below_the_gap": 0.043, "electronic_polarisability_Å3_per_formula_unit": 12.1, "static_permittivity_tensor": [[6.41, 0, 0], [0, 6.98, 0], [0, 0, 7.46]], "electronic_permittivity_tensor": [[2.35, 0, 0], [0, 2.34, 0], [0, 0, 2.29]], "born_charges_e": [{"site": "Cs1", "mean": 1.43, "tensor": [[1.56, 0, 0], [0, 1.38, 0], [0, 0, 1.35]]}, {"site": "Cs2", "mean": 1.37, "tensor": [[1.33, 0, 0], [0, 1.44, 0], [0, 0, 1.33]]}, {"site": "V", "mean": 4.1, "tensor": [[4.12, 0, 0], [0, 4.36, 0], [0, 0, 3.82]]}, {"site": "F1", "mean": -1.17, "tensor": [[-0.81, 0, 0], [0, -2.04, 0], [0, 0, -0.64]]}, {"site": "F2", "mean": -1.12, "tensor": [[-0.8, 0, 0], [0, -1.99, 0], [0, 0, -0.57]]}, {"site": "F3", "mean": -1.15, "tensor": [[-1.35, -0.05, 0.61], [-0.02, -0.79, -0.01], [0.59, -0.01, -1.32]]}], "infrared_active_frequencies_cm-1": [44, 69, 72, 76, 84, 89, 98, 104, 153, 178, 204, 221, 267, 277, 287, 313, 482, 542, 545, 578, 637], "permittivity_that_each_adds": [0.0, 0.03, 1.18, 0.24, 0.27, 0.97, 0.44, 0.57, 0.0, 0.01, 0.0, 0.0, 0.0, 0.11, 0.04, 0.04, 0.02, 0.23, 0.25, 0.08, 0.12], "other_optical_frequencies_cm-1": [34, 45, 51, 63, 68, 68, 77, 89, 92, 95, 97, 99, 104, 147, 156, 171, 174, 213, 224, 258, 297, 298, 315, 457, 458, 460, 542, 556, 587, 643], "highest_polar_longitudinal_frequency_cm-1": 701}, "structure": {"cell": {"a": 6.189, "b": 14.61, "c": 7.274}, "sites": [["Cs", "4c", 0, 0.0462, 0.25], ["Cs", "4c", 0, 0.7283, 0.25], ["V", "4c", 0, 0.3854, 0.25], ["F", "4c", 0, 0.2596, 0.25], ["F", "4c", 0, 0.5074, 0.25], ["F", "16h", 0.2182, 0.3823, 0.0708]], "relaxed_in": "r²SCAN+U (U = 1 eV on V)", "starting_structure": "a calculated one from the Materials Project"}, "ground_state": {"method": "r²SCAN+U", "program": "dft", "energy_above_hull_meV_per_atom": 0, "magnetic_order": "ferromagnetic", "kind_of_order_is_decided_in_this_method": false}, "notes_on_the_results": {"notes": ["Of the 4.62 that the ions add to the mean permittivity, 1.18 comes from the vibration at 72 cm⁻¹ (kinetic energy 61% F, 28% Cs and 11% V), 0.97 from that at 89 cm⁻¹ (48% Cs, 38% F and 15% V) and 0.57 from that at 104 cm⁻¹ (64% F and 26% Cs). The polar vibrations' mean frequency, weighted by what each adds and taken over inverse squares, is 93 cm⁻¹.", "The lowest optical vibration's kinetic energy is 50% F and 49% Cs, and the highest one's 66% F and 34% V.", "Where the gap without exact exchange is narrow or closed, as it is here, HSE06's electronic permittivity can be far off.", "The structure's symmetry forbids piezoelectricity.", "For comparison, the crystal was relaxed again and calculated wholly in PBEsol, with a U of 2.4 eV on V. Its volume there is 1.1% smaller. Its gap on the k-mesh is then 1.43 eV. That gives a mean electronic permittivity of 2.52 and a static one of 8.42, with the lowest vibration at 34 cm⁻¹. That relaxation, and any run in PBEsol with phonons or Berry phases, count in this record's times, but not in its values.", "The remaining notes are on the crystal's structure and ground state.", "The magnetic order is undecided, since the lowest states are too close to rank with confidence."]}, "run_times": {"this_property": ["r²SCAN+U finite-difference Γ-point phonons with their ground state, 2 runs (18 atoms, spin-polarised): 22 min (96 k-points) and 44 min (320 k-points) on 16 vCPUs (Intel Xeon).", "r²SCAN+U single point with Berry-phase polarisation, 22 runs (18 atoms, 180 k-points, spin-polarised): 16 s to 3.3 min each on 16 vCPUs, summing to 25 min.", "HSE06 single point (18 atoms, 36 k-points, spin-polarised): 3.2 min on 16 vCPUs (Intel Xeon).", "HSE06 DFPT permittivity and Born charges with their ground state (18 atoms, 36 k-points, further k-points of its own for the field's response, spin-polarised): 5.3 min on 32 vCPUs (AMD EPYC).", "PBEsol+U single point, 5 runs (18 atoms, spin-polarised): from 6 s (3×3×3 k-mesh, light settings) to 22 s (120 k-points) on 4 vCPUs (Intel Xeon 6975P-C), summing to 64 s.", "PBEsol+U search for the lowest filling of the orbitals, 2 runs (18 atoms, 10 k-points, spin-polarised, light settings): 6 to 60 s each on 4 vCPUs.", "PBEsol+U relaxation (18 atoms, 36 k-points, spin-polarised, 6 steps): 64 s on 4 vCPUs (Intel Xeon Platinum 8259CL).", "PBEsol+U single point with band energies, 2 runs (18 atoms, 120 k-points, spin-polarised): 35 s (bands at 16 k-points) and 81 s (bands at 49 k-points) on 4 vCPUs (Intel Xeon).", "PBEsol+U DFPT Γ-point phonons, permittivity and Born charges with their ground state (18 atoms, 96 k-points, 384-point k-mesh for the field's response in a reduced basis, spin-polarised): 11 min on 16 vCPUs (AMD EPYC).", "Together these used 31 vCPU-hours."]}}